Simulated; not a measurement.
{"formula": "PbIBr", "space_group": "Pnma", "property": "point defect", "of": {"defect": "I vacancy"}, "method": {"name": "HSE06 supercell at one k-point, with the atoms held where r²SCAN+rVV10 left them after a search in PBEsol, and corrected for its size", "program": "VASP 6.6.1, with our DFT code for the band gap and the permittivities, and pydefect 0.10.1 for the correction", "known_error": "Seven anion vacancies' levels were 0.5 eV from measured ones on average."}, "notes": ["Charges from +1 to −1 were calculated, in a supercell of 48 atoms whose images lie 12.4 Å apart. There, at one mean-value k-point, away from Γ, VASP relaxed six defect structures with PBEsol, and then, with r²SCAN+rVV10, the best at each charge that the defect held. A relaxation stops, often at its first step in the second functional, once it is predicted to gain under 4 meV more in the first or 8 meV in the second, and that gain is counted. One that runs out of steps may have up to 50 meV left. The size correction (after Kumagai and Oba) uses a static permittivity of 22 to 60 by axis.", "In such a compound of Pb, HSE06's gap may be too wide as well as too narrow, and the levels' depths err with it.", "The remaining notes are on the crystal's structure and ground state.", "Without spin–orbit coupling, the gap in r²SCAN+rVV10 of a halide of Tl or Pb is typically about 10% too narrow.", "With spin–orbit coupling a gap in r²SCAN+rVV10 is usually too narrow, so it needn't be nearer the real one than the gap without."], "caution": "Some of these results are doubtful; see the notes after them.", "values": {"host_band_gap_eV": 3.26, "stable_charges": null, "transition_levels": [{"charges": "+1/-1", "above_valence_band_eV": null, "below_conduction_band_eV": null}]}, "structure": {"cell": {"a": 8.664, "b": 4.443, "c": 10.485}, "sites": [["Pb", "4c", 0.1639, 0.25, 0.1546], ["I", "4c", 0.0004, 0.25, 0.6708], ["Br", "4c", 0.3428, 0.25, 0.4464]], "relaxed_in": "r²SCAN+rVV10", "starting_structure": "a calculated one from the Materials Project"}, "ground_state": {"method": "r²SCAN+rVV10", "program": "our DFT code", "energy_above_hull_meV_per_atom": 0, "magnetic_order": "none"}, "notes_on_the_results": {"notes": ["VASP then ran HSE06 on four of the defect's structures and on the perfect cell, with the atoms held. Those are the states that were stable in r²SCAN or might become so, and the hybrid hasn't tested any other charge. The valence-band top is the perfect cell's highest level, moved by r²SCAN's step from its k-point to the true top, and the gap of 3.3 eV is HSE06's by our DFT code. These values leave out spin–orbit coupling, which narrows the ground state's gap by 0.75 eV.", "As the Fermi level rises through the gap, the defect's charge seems to go from +1 to −1. (+1/−1) isn't settled: at a charge of 0, the study in r²SCAN, with self-interaction taken out, traps its electron, and the hybrid binds it less than that study does, and by under 0.6 eV if at all, on a structure from that study. Whatever that state's energy, the charges +1 and −1 cross 2.55 eV above the valence-band top and 0.71 eV below the conduction-band bottom, so the donor level is at least that deep. The charge of −1 may not be stable at all, since the state at a charge of 0 may lie lower.", "Counting from the valence-band top, the study from r²SCAN+rVV10's energies, in the same gap, has (+1/0) at 2.40 eV; (0/−1) at 2.52 eV. That study's energy at a charge of 0 isn't plain r²SCAN's, whose self-interaction tends to spread a carrier. The trapped electron's energy is taken from its orbital, as calculated in the same structure without that carrier.", "At a charge of +1, its 4 nearest Pb (at first 3.21 to 3.66 Å away) move by 0.1 to 0.3 Å outwards, and its 5 nearest Br (at first 3.79 to 3.91 Å away) move about 0.1 Å inwards. At a charge of −1, its 4 nearest Pb (at first 3.21 to 3.66 Å away) move by up to 0.1 Å outwards and 0.6 Å inwards, and its 5 nearest Br (at first 3.79 to 3.91 Å away) move about 0.1 Å inwards.", "With self-interaction taken out, the study in r²SCAN traps an electron 0.86 eV from the conduction-band bottom, at a charge of 0. Methods can differ by half an eV or more on such a carrier, even on one structure.", "These further numbers aren't settled. A state at a charge of 0 isn't counted, since a carrier is bound less than in r²SCAN with its self-interaction taken out. If it is counted, then by HSE06's own states, at +1, 0 and −1, the metastable (+1/0) lies 0.53 eV below the conduction-band bottom.", "The study in r²SCAN has these doubts, which the hybrid hasn't tested. With the Fermi level at the conduction-band bottom, Br on I's site and a distant vacancy of Br together cost 1.3 eV less, so there this vacancy may turn into such a pair."]}, "run_times": {"this_property": ["Our DFT code, r²SCAN single point, 2 runs (12 atoms): 7 s (45 k-points) and 16 s (108 k-points) on 4 vCPUs (AMD EPYC).", "Our DFT code, r²SCAN single point with band energies, 3 runs (12 atoms): from 15 s (45 k-points, bands at 64 k-points) to 43 s (72 k-points, bands at 4 k-points) on 4 vCPUs, summing to 81 s.", "Our DFT code, r²SCAN single point with band energies (12 atoms, 45 k-points, bands at 27 k-points): 3 s on one H100 GPU.", "Our DFT code, HSE06 single point with band energies (12 atoms, 45 k-points, bands at 7 k-points): 3.0 min on 16 vCPUs (Intel Xeon).", "Our DFT code, r²SCAN DFPT Γ-point phonons, permittivity and Born charges with their ground state (12 atoms, 45 k-points, 84-point k-mesh for the density and further k-points of its own for the field's response): 6 s on one H100 GPU.", "Our DFT code, r²SCAN DFPT Γ-point phonons with their ground state (12 atoms, 96 k-points): 46 s on 16 vCPUs (AMD EPYC).", "pydefect, finite-size charge corrections, 12 runs: 2 to 4 s each on 4 vCPUs, summing to 33 s.", "Its runs, timed or not, include those on the perfect crystal, and the semilocal search for the defect's structures."]}}